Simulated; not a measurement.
{"formula": "Hf2TiZn3", "space_group": "P4/mmm", "property": "orbital make-up of the electronic states", "method": {"name": "r²SCAN, with Löwdin's projections of the states", "program": "our DFT code", "known_error": "In our tests on 61 crystals, our DFT code and VASP agreed within 0.05 eV on a centre and 1 point on a share nine times in ten, but another choice of orbitals often changes a share by 10 to 60% of itself, and typically moves a centre by 0.1 eV, or by 0.3 for an early metal's d and 0.7 for a metal's p."}, "notes": ["Our DFT code projects the states on free atoms' orbitals, made orthogonal by Löwdin's method, and our own script averages over energy, so counts and shares are approximate.", "A shell's centre is the mean energy of the middle 80% of its filled states, over all its element's atoms, and its marks are the means around their 10% and 90% points. Its count includes its share of the bonds, so a formally empty shell has one too.", "In our tests against measurement (in arXiv:1505.05245 and arXiv:2007.11150), r²SCAN put the d states of Zn and Cd 1.6 to 3.2 eV too high.", "Energies are from the Fermi level, and states are counted down to −17 eV. A shell may have gaps between its marks, so its centre is a mean and needn't be a level. Weight in a distant band can pull a mark far out, and the centre too.", "Densities of states are of both spins, and are converged to about 5%, except beside narrow peaks and in dips. Those at the Fermi level are averaged over about 0.1 eV, so beside a steep edge they take in its tail.", "The rest of the states lies in shells that aren't named, such as most elements' outer s, or in no orbital, as between the atoms. Most metals' empty p shells aren't projected on, so their neighbours' counts and shares take in part of that weight.", "These states are calculated without spin–orbit coupling, which would split Hf 5d."], "values": {"filled_shells": {"Hf 5d": {"electrons_per_atom": 3.6, "centre_eV": -1.95, "lower_mark_eV": -5.5, "upper_mark_eV": -0.4}, "Ti 3d": {"electrons_per_atom": 3.2, "centre_eV": -1.41, "lower_mark_eV": -4.6, "upper_mark_eV": -0.3}, "Zn 3d": {"electrons_per_atom": 9.9, "centre_eV": -7.39, "lower_mark_eV": -7.6, "upper_mark_eV": -7.1}}, "states_at_the_fermi_level_per_eV_per_atom": 0.25, "mean_states_per_eV_per_atom_in_ranges_from_the_fermi_level": {"−1.5 to 0 eV": 0.73, "−0.3 to 0 eV": 0.48, "0 to 0.3 eV": 0.23, "0 to 1.5 eV": 0.72}, "shares_at_the_fermi_level_percent": {"Hf 5d": 49, "Ti 3d": 36, "Zn 3d": 1, "the rest": 14}, "states_at_the_fermi_level_per_eV_per_atom_of_its_element": {"Hf 5d": 0.36, "Ti 3d": 0.53, "Zn 3d": 0.007}}, "structure": {"cell": {"a": 3.226, "c": 9.701}, "sites": [["Hf", "2g", 0, 0, 0.3272], ["Ti", "1a", 0, 0, 0], ["Zn", "1d", 0.5, 0.5, 0.5], ["Zn", "2h", 0.5, 0.5, 0.1512]], "relaxed_in": "r²SCAN", "starting_structure": "a calculated one from the Alexandria database"}, "ground_state": {"method": "r²SCAN", "program": "our DFT code", "energy_above_hull_meV_per_atom": 21, "magnetic_order": "none"}, "notes_on_the_results": {"notes": ["Within 1.5 eV of the Fermi level the density of states, per eV and atom and averaged over about 0.1 eV, is highest (1.33) at −0.65 eV. It stays above half of that from −0.93 to −0.23 eV. Within 1.5 eV of the Fermi level it is lowest (0.17) at +0.10 eV."]}, "run_times": {"this_property": ["Our DFT code, r²SCAN single point with density of states (6 atoms, 484 k-points, 2,800-point k-mesh for the density of states): 34 s on 4 vCPUs (AMD EPYC)."]}}